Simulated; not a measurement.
{"formula": "Li2ZrO3", "space_group": "C2/c", "property": "relaxed structure and ground state", "method": {"name": "vdW-DF2", "program": "VASP 6.6.1", "in_general": "The crystal is relaxed with density functional theory in VASP, a plane-wave PAW code, using vdW-DF2, a nonlocal van der Waals functional, with spin. DFT starts from a learned potential's guess (PET-MAD or PET-OMat) where that lies near the starting structure, and from the starting structure too where the guess goes far. A few collinear magnetic orders are tried wherever a moment survives, and the relaxation keeps the starting symmetry unless such an order lowers it. All this is at 0 K, for perfectly ordered crystals, without zero-point energy, spin–orbit coupling or a Hubbard U. VASP gives the energies, forces and stresses, and our own optimiser moves the atoms and the cell, with the stress corrected for the finite cutoff."}, "structure": {"cell": {"a": 5.58, "b": 9.153, "c": 5.569, "beta": 113.76}, "sites": [["Li", "4e", 0, 0.2352, 0.25], ["Li", "4e", 0, 0.9263, 0.25], ["Zr", "4e", 0, 0.5904, 0.25], ["O", "4c", 0.25, 0.25, 0], ["O", "8f", 0.2292, 0.4247, 0.5216]], "relaxed_in": "vdW-DF2", "starting_structure": "a calculated one from the Materials Project", "before_relaxation": {"space_group": "C2/c", "cell": {"a": 5.349, "b": 9.029, "c": 5.385, "beta": 111.78}, "sites": [["Li", "4e", 0, 0.2403, 0.25], ["Li", "4e", 0, 0.9242, 0.25], ["Zr", "4e", 0, 0.5913, 0.25], ["O", "4c", 0.25, 0.25, 0], ["O", "8f", 0.2321, 0.4241, 0.5117]]}}, "values": {"volume_Å3_per_atom": 10.84, "density_g_per_cm3": 3.91, "formation_energy_eV_per_atom": -3.074, "band_gap_eV": 3.91, "least_direct_gap_eV": 3.91, "magnetic_order": "none"}, "notes_on_the_results": {"notes": ["Relaxed Li₂ZrO₃: space group C2/c, 12 atoms in the primitive cell, 10.84 Å³ per atom, 3.91 g/cm³", "Neighbours: Li1 has 6 O (2 at 2.12, 2 at 2.32 and 2 at 2.34 Å) [LiO₆ octahedron, uneven bonds, angles 83 to 98°]. Li2 has 6 O (2 at 2.05, 2 at 2.22 and 2 at 2.53 Å) [LiO₆ octahedron, uneven bonds, angles 85 to 97°]. Zr has 6 O (2 at 2.11, 2 at 2.14 and 2 at 2.16 Å) [ZrO₆ octahedron, angles 82 to 93°]. O1 has 2 Zr at 2.11 Å and 4 Li (2 at 2.22 and 2 at 2.34 Å). O2 has 4 Li at 2.05 to 2.53 Å and 2 Zr at 2.14 and 2.16 Å. The shortest Li–Li distance is 2.83 Å, Li–Zr 3.05 Å and Zr–Zr 3.24 Å.", "Formation energy: −3.074 eV per atom, from bcc Li (space group Im-3m), hcp Zr (space group P6_3/mmc) and O₂ molecules.", "Magnetism: no moments survive from a start with parallel spins.", "Band gap (vdW-DF2): 3.91 eV, direct, at the zone-boundary point k = (0, 1, 0). Here k is in the reciprocal axes of the conventional cell."]}, "run_times": {"this_calculation": ["VASP, vdW-DF2 single point, 2 runs (12 atoms): 85 s (160 k-points) and 1.7 min (32 k-points, spin-polarised, light settings) on 16 vCPUs.", "The learned potential PET-OMat, finite-difference Hessian to precondition DFT's relaxation (12 atoms): 10 s on 4 vCPUs (AMD EPYC).", "VASP, vdW-DF2 relaxation (12 atoms, 32 k-points, 5 steps): 2.3 min on 16 vCPUs (Intel Xeon).", "VASP, vdW-DF2 single point with band energies (12 atoms, 84 k-points, bands at 155 k-points): 1.7 min on 16 vCPUs (AMD EPYC).", "Together these used 1.9 vCPU-hours."]}}